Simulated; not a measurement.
{"formula": "Sc8Sn", "space_group": "I4/mmm", "property": "Bader charges", "method": {"name": "r²SCAN, with Bader's analysis of the density", "program": "our DFT code", "known_error": "In our tests on over 100 crystals, our DFT code's and VASP's mean charges of an element differed by 0.01 e in the median, and by about 0.3 e at most, in perchlorates, where our DFT code's match a calculation with all the electrons."}, "notes": ["A Bader charge is not an oxidation state: in a salt it's usually smaller, and in an alloy it also counts how the atoms share the space.", "Our own script averages the atoms' charges, and gives any maximum of the density on a bond between two like atoms of a non-metal or metalloid to those atoms.", "Electrons between the atoms, as in an electride, count as an atom's unless the density has a maximum there.", "The values leave out spin–orbit coupling.", "The remaining notes are on the crystal's structure and ground state.", "r²SCAN can give a metal moments that are too large, or that the real one lacks, and can choose the wrong order."], "caution": "Some of these results are doubtful; see the notes after them.", "values": {"mean_charges_e": {"Sc": null, "Sn": -2.47}, "mean_basin_volumes_Å3": {"Sc": 20.8, "Sn": 40.9}, "electrons_outside_the_atoms_per_formula_unit": null}, "structure": {"cell": {"a": 9.857, "c": 4.488}, "sites": [["Sc", "8h", 0.3401, 0.3401, 0], ["Sc", "8i", 0.329, 0, 0], ["Sn", "2a", 0, 0, 0]], "relaxed_in": "r²SCAN", "starting_structure": "a calculated one from the Alexandria database"}, "ground_state": {"method": "r²SCAN", "program": "our DFT code", "energy_above_hull_meV_per_atom": 66, "magnetic_order": "antiferromagnetic", "kind_of_order_is_decided_in_this_method": false}, "notes_on_the_results": {"notes": ["The density has maxima away from the nuclei, whose 1.28 electrons per formula unit belong to no atom.", "Some are so faint that a small change of the density could remove them. Sc has +0.47 e with them and about +0.31 without, so its charge is not settled.", "The basins leave out 5% of the cell, where the density is under 0.001 electrons per bohr³ or belongs to no atom.", "The remaining notes are on the crystal's structure and ground state.", "The magnetic order is undecided, since the lowest states are too close to rank with confidence."]}, "run_times": {"this_property": ["Our DFT code, r²SCAN single point with Bader charges (18 atoms, 324 k-points, spin-polarised): 65 s on 16 vCPUs (AMD EPYC)."]}}